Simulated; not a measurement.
{"formula": "Zn2P2S6", "space_group": "C2/m", "property": "point defect", "of": {"defect": "Cl on S's site", "site": ["S", "8j", 0.2474, 0.3345, 0.2474]}, "method": {"name": "r²SCAN+rVV10 supercell at one k-point, searched from several starting structures in PBEsol, corrected for its size, and set against HSE06's band edges", "program": "VASP 6.6.1, with our DFT code for the band edges and the permittivity, and pydefect 0.10.1 for the correction"}, "notes": ["Charges from +1 to −1 were calculated, in a supercell of 50 atoms whose images lie 10.2 Å apart. There, at one mean-value k-point, away from Γ, VASP relaxed eleven defect structures with PBEsol, and then, with r²SCAN+rVV10, the best at each charge that the defect held. A relaxation stops, often at its first step in the second functional, once it is predicted to gain under 4 meV more in the first or 8 meV in the second, and that gain is counted. One that runs out of steps may have up to 50 meV left. The size correction (after Kumagai and Oba) uses a static permittivity of 5.0 to 18.0 by axis. Of two sites it is on the one that is lowest at a charge of +1, by 0.02 eV in PBEsol. Its other charges were started only there, and on another site its levels may differ.", "The remaining notes are on the crystal's structure and ground state.", "The gap in r²SCAN+rVV10 is typically 20 to 30% too narrow, by our tests."], "caution": "Some of these results are doubtful; see the notes after them.", "structure": {"cell": {"a": 5.946, "b": 10.297, "c": 6.758, "beta": 106.93}, "sites": [["Zn", "4g", 0, 0.1674, 0], ["P", "4i", 0.4434, 0, 0.8303], ["S", "4i", 0.2505, 0, 0.2462], ["S", "8j", 0.2474, 0.3345, 0.2474]], "relaxed_in": "r²SCAN+rVV10", "starting_structure": "a calculated one from the Materials Project"}, "values": {"host_band_gap_eV": 3.18, "stable_charges": [1, -1], "transition_levels": [{"charges": "+1/-1", "above_valence_band_eV": 1.67, "below_conduction_band_eV": 1.51}], "formation_energy_with_fermi_level_at_valence_band_top_eV": {"+1": -0.41, "0": 1.46, "-1": 2.92}, "formation_energy_with_fermi_level_in_mid_gap_eV": 1.18, "growth_for_these_energies": {"favours_the_defect": "most", "chemical_potentials_from_elements_at_0_K_eV": {"Cl": -1.32, "S": -0.33}, "in_equilibrium_with": ["solid ZnCl₂ from the Materials Project", "solid PS (structure by analogy)"]}, "capture_of_a_carrier": {"charge_before": 0, "captures": "electron", "zero_phonon_line_eV": 1.71, "relaxation_energy_eV": 0.93, "mean_phonon_energy_meV": 32, "huang_rhys_factor": 29.2, "classical_barrier_to_nonradiative_capture_eV": 0.17, "emission_peak_if_radiative_eV": 0.79, "emission_width_at_300_K_eV": 0.55}}, "ground_state": {"method": "r²SCAN+rVV10", "program": "our DFT code", "energy_above_hull_meV_per_atom": 0, "magnetic_order": "none"}, "notes_on_the_results": {"notes": ["Aligned by the mean electrostatic potential, HSE06's valence-band top lies 0.43 eV below r²SCAN+rVV10's, and its conduction-band bottom 0.21 eV above r²SCAN+rVV10's, whose gap is 2.54 eV with the supercell's settings. Unless it is said below, a deep level stays put while those edges move, so its depth changes by that edge's shift.", "The level (+1/−1) takes more than one electron at once (negative U), and there the charge 0 lies 0.20 eV higher.", "At a charge of +1, it has 1 P at 2.04 Å, where S had 1 P at 2.03 Å, and lies 0.4 Å off the site. At a charge of −1, it has 2 Zn at 2.36 to 2.41 Å and 1 P at 2.81 Å, where S had 1 P at 2.03 Å and 2 Zn at 2.55 Å, and lies 0.6 Å off the site.", "At a charge of 0 the defect can capture an electron from the conduction-band bottom, which frees 1.71 eV. The atoms then move, by 3.8 amu^½ Å in mass-weighted distance, and give 0.93 eV to phonons, so the emission peaks at 0.79 eV. Of that relaxation, 0.16 eV is the correction for the cell's size, mostly for the ions' polarisation beyond it. The motion and its forces are only those within the cell. By the forces that set off that motion, the phonons' mean energy is 32 meV, and so the Huang–Rhys factor is 29. That makes the band 0.40 eV wide at half its height in the cold, and 0.55 eV at 300 K. The two states' parabolas cross 0.17 eV up, which is the classical barrier to capture without light. Any error in HSE06's gap passes into these energies. This capture is at the level (0/−1), 1.47 eV above the valence-band top and 1.71 eV below the conduction-band bottom. That isn't among the levels above, since the state at a charge of 0 misses being stable by 0.20 eV where it comes nearest. In that state, with one unpaired electron and 62% of the atoms' spin on one P and one Cl, it has 2 Zn at 2.50 to 2.54 Å and 1 P at 2.57 Å, where S had 1 P at 2.03 Å and 2 Zn at 2.55 Å, and lies 0.4 Å off the site. Stiff modes rule the phonons' mean energy, so the Huang–Rhys factor is a lower bound. The electron is taken from its band's edge, though by this method it first traps itself in this crystal, by 0.33 eV, which would lower the zero-phonon line by as much. In our tests in GaN, this method's emission peaks were 0.15 to 0.9 eV too low.", "Cl₂ is taken as no richer than at 1000 K and 1 bar, and all else is at 0 K. With the Fermi level less than 0.41 eV above the valence-band top, or less than 0.25 eV below the conduction-band bottom, its energy is below zero, so it would form until it had pushed the Fermi level back.", "Only the nearest neighbours are listed, so longer bonds may be left out. HSE06 often makes so wide a gap too narrow, by a few tenths of an eV or, in the widest, by over 2 eV, so levels may lie further from one edge or both than is given, and one just inside the true gap may be missed. The edges' error also passes into the formation energies of charged states, and of those with a shallow or localised carrier."], "on_the_method": {"known_error": "Twenty donors' levels were 0.15 eV from measured ones on average, but the seven deeper than 0.1 eV were 0.4 off and the worst 1.4; formation energies were 0.5 eV off for Schottky and Frenkel pairs, nearly all in halides, and a like calculation of neutral oxygen vacancies was 0.8 eV off."}}, "run_times": {"this_property": ["Our DFT code, r²SCAN single point, 2 runs (10 atoms): 4 s (48 k-points) and 12 s (192 k-points) on 4 vCPUs.", "Our DFT code, r²SCAN single point with band energies, 3 runs (10 atoms, 48 k-points): from 10 s (bands at 54 k-points) to 14 s (bands at 119 k-points) on 4 vCPUs, summing to 37 s.", "Our DFT code, HSE06 single point with band energies (10 atoms, 48 k-points, bands at 6 k-points): 75 s on 16 vCPUs (AMD EPYC).", "Our DFT code, r²SCAN single point with band energies (10 atoms, 100 k-points, bands at 4 k-points): 10 s on 4 vCPUs (AMD EPYC).", "Our DFT code, r²SCAN DFPT Γ-point phonons, permittivity and Born charges with their ground state (10 atoms, 84 k-points, further k-points of its own for the field's response): 5 s on one H100 GPU.", "pydefect, finite-size charge corrections, 12 runs: 2 to 4 s each on 4 vCPUs (AMD EPYC), summing to 37 s.", "Its runs, timed or not, include those on the perfect crystal, and any on an element, but not those behind its hull of competing phases."]}}